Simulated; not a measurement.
{"material": "amorphous Sb₅Se₈₇Te₈", "nominal_atomic_percent": {"Sb": 5.0, "Se": 87.0, "Te": 8.0}, "how_its_cells_were_made": "A learned potential (a NEP) cooled 6 melts of about 100 atoms (starting temperature 1200 K) at 0.7 K/ps, under 0.3 GPa, and another, PET-MAD, annealed them. VASP, in r²SCAN+rVV10 without spin, then relaxed each glass's atoms and volume at 0 K. The melts were cooled under a load, which was chosen to bring six trial glasses near their measured densities. So fast a quench leaves more disorder than a real glass has, and the composition may really crystallise or unmix.", "cell": "Number 1 of 5. One cell's values scatter about the glass's.", "atoms_in_the_cell": {"Sb": 4, "Se": 85, "Te": 8}, "structure": {"method": "A learned potential's quench, last relaxed in r²SCAN+rVV10 by our DFT code.", "cubic_cell_side_angstrom": 14.4, "positions_angstrom": {"Sb": [[2.8, 0.98, 8.91], [8.8, 3.25, 13.08], [9.53, 6.04, 4.3], [3.2, 3.83, 12.06]], "Se": [[3.86, 12.96, 7.58], [6.62, 3.39, 10.05], [9.9, 11.11, 13.0], [9.3, 8.4, 3.17], [4.53, 4.43, 9.84], [6.55, 9.53, 13.32], [1.38, 2.64, 10.75], [8.36, 10.83, 7.12], [2.63, 3.76, 6.78], [8.38, 12.79, 2.58], [7.28, 14.33, 7.34], [13.4, 8.36, 1.08], [11.12, 10.92, 4.63], [3.55, 9.08, 5.61], [4.93, 8.07, 14.09], [5.43, 1.34, 6.73], [11.45, 1.79, 6.16], [5.6, 10.7, 11.49], [3.5, 9.48, 7.93], [11.49, 5.55, 7.46], [12.56, 11.87, 1.22], [0.12, 5.68, 13.23], [6.97, 3.35, 4.25], [2.32, 0.13, 0.52], [6.33, 3.47, 6.55], [1.24, 12.57, 1.25], [14.04, 3.88, 1.8], [8.12, 6.42, 6.46], [0.51, 6.5, 3.98], [1.58, 11.17, 13.7], [12.23, 11.1, 9.24], [11.91, 1.17, 0.48], [3.58, 7.3, 8.74], [0.66, 7.91, 13.87], [11.27, 0.25, 12.11], [5.7, 7.31, 10.05], [8.42, 1.53, 4.46], [14.03, 2.13, 0.22], [6.46, 4.71, 1.23], [0.23, 6.6, 7.85], [6.91, 11.06, 5.29], [0.91, 6.68, 10.1], [0.09, 8.68, 3.11], [12.04, 13.93, 2.22], [14.04, 2.8, 3.85], [5.9, 12.91, 8.72], [7.45, 14.22, 12.41], [2.79, 2.99, 4.52], [2.36, 13.32, 10.44], [10.34, 14.08, 10.1], [13.39, 0.53, 9.44], [8.52, 7.49, 1.11], [12.28, 12.51, 5.89], [9.98, 5.13, 11.26], [1.63, 11.74, 4.88], [10.36, 6.64, 14.34], [13.26, 6.01, 11.29], [5.5, 1.21, 10.55], [5.43, 12.5, 0.31], [2.94, 0.64, 4.72], [10.45, 4.35, 0.45], [3.73, 9.43, 1.32], [6.96, 5.13, 13.38], [11.8, 6.78, 5.42], [4.46, 14.3, 1.44], [7.8, 1.74, 0.84], [11.62, 2.54, 3.94], [10.46, 14.07, 6.11], [10.49, 10.71, 0.88], [0.13, 10.33, 6.07], [0.48, 0.35, 7.66], [8.28, 12.86, 10.79], [10.11, 9.51, 6.24], [2.95, 5.44, 1.04], [9.98, 9.22, 11.57], [5.4, 10.84, 2.02], [12.06, 9.04, 10.54], [4.38, 3.58, 1.24], [9.62, 1.96, 9.17], [8.16, 5.95, 10.02], [6.54, 9.45, 9.71], [6.93, 14.22, 3.62], [11.21, 3.37, 10.08], [9.43, 4.49, 6.93], [4.74, 1.87, 12.69]], "Te": [[0.28, 10.64, 8.63], [8.98, 14.02, 0.25], [2.98, 6.26, 3.48], [0.16, 4.09, 7.31], [0.29, 14.16, 11.62], [5.98, 8.73, 4.92], [14.0, 11.41, 12.1], [0.62, 13.99, 4.12]]}}, "density": {"method": "The volume that VASP's r²SCAN+rVV10 gave after the learned potential's quench.", "known_error": "It was about 4% under the measured density in 32 chalcogenide glasses and films.", "g_per_cm3": 4.57}, "thermal_conductivity": {"method": "Calculated by the harmonic theory of Allen and Feldman, in r²SCAN+rVV10 without spin, by our plane-wave PAW DFT code. That relaxed the cell's atoms again at its volume, to 0.003 eV/Å, and found its force constants by perturbation theory, at 300 eV and Γ. They were interpolated to 4×4×4 wavevectors, with the long-ranged forces of the Born charges. A mode's diffusivity sums its couplings to the others by the heat flux, and we gave that sum's delta function a Gaussian's standard deviation of 0.34 meV, which is four spacings of the lower half of the modes. The modes have Bose–Einstein statistics, and the structure is frozen at every temperature. Anharmonicity, the long free paths of sound waves, any electrons' heat and a film's interfaces are left out.", "known_error": "It usually reads low, and it failed its check on changes. For about 35 chalcogenide glasses and films at room temperature, it gave a median of about 0.75 of the measured value, and 0.6 to 1.15 for eight in ten. Most bulk selenides read about 0.7, as did Ge₂Sb₂Te₅, the best-measured film, while one laboratory's films and two Te-rich glasses mostly read high. It followed the changes among bulk Ge–Ga–Se glasses, but among like tellurides it did worse than assuming none. Other temperatures are unchecked, and many such glasses soften or crystallise below 600 K.", "at_300_k_w_per_m_k": 0.132, "along_x_y_and_z_at_300_k_w_per_m_k": [0.133, 0.117, 0.145], "by_temperature_w_per_m_k": {"100 K": 0.123, "150 K": 0.128, "200 K": 0.13, "250 K": 0.131, "300 K": 0.132, "400 K": 0.132, "500 K": 0.133, "600 K": 0.133}}, "dielectric_response": {"method": "Perturbation theory in r²SCAN+rVV10 by our DFT code, on one shifted k-point, with the ions' part from the harmonic modes at Γ. One soft mode can dominate that part in a cell.", "known_error": "These weren't checked against measurements, and defect levels in a quenched cell's gap can inflate them. In 99 chalcogenide cells the electronic constant was a median 6% above that of a method in VASP, and the static one 9%. In this cell, the program warned that the k-points may be too few for this response.", "electronic_dielectric_constant": 9.66, "static_dielectric_constant": 13.9, "mean_born_charges_e": {"Sb": 2.67, "Se": -0.19, "Te": 0.66}}, "notes_on_the_results": {"remarks": ["One melt gave no relaxation. The relaxation stalled."]}, "run_times": ["r²SCAN+rVV10 relaxation, perturbation theory with a field and Allen–Feldman sums in our DFT code (97 atoms): 1,332 s on 16 vCPUs (AMD EPYC)."]}